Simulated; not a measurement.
{"formula": "CaInSnBi", "space_group": "Pmmm", "property": "Mössbauer parameters", "of": {"nucleus": "119Sn"}, "method": {"name": "r²SCAN+rVV10", "program": "dft", "known_error": "In our tests its isomer shifts missed 27 measured ones by 0.12 mm/s on average, and its splittings were typically a quarter off, and too large for tin(II)."}, "notes": ["The parameters are for atoms at rest. Velocities are for the γ ray of 23.87 keV. The splitting has the sign of eQVzz, for the excited level's tabulated quadrupole moment Q of −132 mb (Stone, IAEA, INDC(NDS)-0833, 2021).", "The isomer shift is against CaSnO₃ or SnO₂, from the density at the nucleus by a straight line that is fitted to the measured shifts of 27 sites. How well it ranks similar crystals hasn't been tested.", "Spin–orbit coupling is left out, which can move the gradients at and beside In, Sn and Bi. In our tests it moved some heavy elements' by next to nothing, and Bi's in Bi₂Se₃ by over half.", "Where the asymmetry is near 1, the signs and Vzz's axis say little."], "structure": {"cell": {"a": 4.679, "b": 4.699, "c": 5.01}, "sites": [["Ca", "1a", 0, 0, 0], ["In", "1g", 0, 0.5, 0.5], ["Sn", "1d", 0.5, 0, 0.5], ["Bi", "1f", 0.5, 0.5, 0]], "relaxed_in": "r²SCAN+rVV10", "starting_structure": "a calculated one from the Alexandria database"}, "values": {"sites": {"Sn": {"isomer_shift_mm_per_s": 2.65, "quadrupole_splitting_mm_per_s": 1.27, "Vzz_1e21_V_per_m2": 13.2, "asymmetry": 1.0}}}, "ground_state": {"method": "r²SCAN+rVV10", "program": "dft", "energy_above_hull_meV_per_atom": 67, "magnetic_order": "none"}, "notes_on_the_results": {"notes": ["At Sn the asymmetry is so near 1 that the quadrupole splitting and Vzz have no sign.", "By Löwdin's projections, Sn's valence shell holds 1.58 s and 2.54 p electrons, of which the p orbital along the axis of Vzz holds 0.96 electrons, and the two across it 0.79 each on average. These counts move charge from anions to cations, so they compare only between sites with like neighbours, and to about 0.03 electron. In our tests an imbalance of under 0.2 electron followed the gradient poorly. In a few test crystals an s electron was worth about +3.6 mm/s of shift, and a p electron −0.4."]}, "run_times": {"this_property": ["r²SCAN+rVV10 single point with electric field gradients, 2 runs (4 atoms): 14 s (3,600 k-points) and 29 s (9,248 k-points) on 16 vCPUs (AMD EPYC).", "r²SCAN+rVV10 single point (4 atoms, 1,980 k-points): 12 s on 16 vCPUs (AMD EPYC).", "Together these used 15 vCPU-minutes."]}}